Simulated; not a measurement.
{"formula": "Nd2B6O10(OH)4·H2O", "space_group": "C2/c", "property": "effective masses", "method": {"name": "r²SCAN+rVV10 without spin–orbit coupling or phonons, as the bare bands' conductivity masses, averaged over each edge's carriers at 300 K", "program": "Our DFT code and BoltzTraP2 26.3.1"}, "notes": ["The layers lie in the bc plane.", "A carrier's mass is the harmonic mean over directions.", "The distance to the next band is the least at one k-point, among the states within 0.1 eV of the edge.", "A density-of-states mass gives the effective density of states at 300 K, and can lie under the conductivity mass where a band isn't parabolic.", "Real 4f levels, which are left out, can lie within the gap, and then take the place of a band edge.", "Values are capped at 50 mₑ. A heavier mass is only rough, and the interpolation's noise can make it far too light.", "Coordinates of k are in the reciprocal axes of the conventional cell.", "The remaining notes are on the crystal's structure and ground state.", "Nd is calculated as trivalent, with its 4f electrons held in the core, so their moment and levels are left out. Its PAW file is pslibrary's, regenerated with an added f projector that was set by agreement with VASP.", "The gap in r²SCAN+rVV10 is usually too narrow, but the 4f levels that are left out, above all Pr's and Tb's, can really lie inside a wide gap, and make the real one narrower still."], "caution": "Some of these results are doubtful; see the notes after them.", "structure": {"cell": {"a": 21.616, "b": 4.358, "c": 12.106, "beta": 108.42}, "sites": [["Nd", "8f", 0.2022, 0.0609, 0.3327], ["H", "8f", 0.0145, 0.3388, 0.9305], ["H", "8f", 0.0059, 0.0823, 0.1908], ["H", "8f", 0.0742, 0.3881, 0.3016], ["B", "8f", 0.0779, 0.2469, 0.5816], ["B", "8f", 0.1372, 0.4791, 0.9618], ["B", "8f", 0.1817, 0.0286, 0.5753], ["O", "4e", 0, 0.2246, 0.25], ["O", "8f", 0.0228, 0.2067, 0.6115], ["O", "8f", 0.0804, 0.4611, 0.5007], ["O", "8f", 0.1208, 0.4447, 0.3361], ["O", "8f", 0.131, 0.0647, 0.6355], ["O", "8f", 0.1574, 0.1628, 0.9727], ["O", "8f", 0.193, 0.3318, 0.5287], ["O", "8f", 0.2418, 0.0657, 0.1619]], "relaxed_in": "r²SCAN+rVV10", "starting_structure": "a measured one from the Crystallography Open Database"}, "values": {"electron_mass_mₑ": 4.0, "electron_masses_by_direction_mₑ": {"along c": 2.6, "along b": 2.8, "normal to the bc plane": "over 50"}, "electron_mass_within_layers_mₑ": 2.7, "electron_density_of_states_mass_mₑ": 7.4, "effective_density_of_conduction_states_at_300_K_per_cm3": 5.1e+20, "conduction_bottom_at": "near k = (1, 0.2, 0)", "distance_to_the_next_conduction_band_eV": 0.0, "hole_mass_mₑ": 9.2, "hole_masses_by_direction_mₑ": {"along b": 4.8, "along c": 9.1, "normal to the bc plane": "over 50"}, "hole_mass_within_layers_mₑ": 6.2, "hole_density_of_states_mass_mₑ": 7.5, "effective_density_of_valence_states_at_300_K_per_cm3": 5.2e+20, "valence_top_at": "Γ", "distance_to_the_next_valence_band_eV": 0.0}, "ground_state": {"method": "r²SCAN+rVV10", "program": "our DFT code", "energy_above_hull_meV_per_atom": 0, "magnetic_order_without_4f_moments": "none"}, "notes_on_the_results": {"notes": ["Electrons, whose edge lies at a point near k = (1, 0.2, 0): 2.59 mₑ along c, 2.79 along b and 510 normal to the bc plane, with a harmonic mean of 4.02. Within the layers the mass runs from 2.59 mₑ along c to 2.79 along b, with a harmonic mean of 2.69. Their density-of-states mass, with all bands and valleys, is 7.41 mₑ. At the edge's own wavevector, the next band lies 0.28 eV higher. Among the states within 0.1 eV of the edge, that vertical distance falls to zero.", "Holes, whose edge lies at Γ: 4.77 mₑ along b, 9.05 along c and 140 normal to the bc plane, with a harmonic mean of 9.17. Within the layers the mass runs from 4.77 mₑ along b to 9.05 along c, with a harmonic mean of 6.24. Their density-of-states mass, with all bands and valleys, is 7.55 mₑ. At the edge's own wavevector, the next band lies 0.12 eV lower. Among the states within 0.1 eV of the edge, that vertical distance falls to zero."], "on_the_method": {"known_error": "We have no test on bands as narrow as its electrons' and holes', whose masses depend strongly on the functional, and whose real carriers often hop as small polarons."}}, "run_times": {"this_property": ["Our DFT code, r²SCAN+rVV10 single point with band energies, 6 runs (58 atoms, 24 k-points): from 12 s (bands at 1 k-point) to 2.8 min (bands at 320 k-points) on 16 vCPUs, summing to 7.8 min.", "BoltzTraP2, band interpolation and Boltzmann transport (58 atoms, 12 bands, 451 irreducible k-points): 6 s on 4 vCPUs (AMD EPYC).", "Together these used 2.1 vCPU-hours."]}}